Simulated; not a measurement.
{"formula": "Ca3ScNi8", "space_group": "R3m", "property": "plasma frequency and Fermi velocity", "method": {"name": "r²SCAN", "program": "The DFT code and BoltzTraP2 26.3.1", "known_error": "In our tests on 28 metals, its plasma frequencies missed the measured ones by 13% in the median and were mostly too high, most of all in the magnets Fe and FeSn, at 1.7 and 2.6 times the measured."}, "notes": ["BoltzTraP2 interpolated the bands from 396 irreducible k-points. The sums over the Fermi surface are at 300 K, without spin–orbit coupling. The plasma frequency is Drude's, unscreened. All electrons are taken to have one mean free path λ, which isn't calculated. Correlations that make electrons heavier are left out.", "These are the figures of the magnetic order that is given, and can change much with that order."], "caution": "The crystal's structure or ground state is in some doubt; see the notes after the results.", "structure": {"cell": {"a": 4.985, "c": 24.406}, "sites": [["Ca", "3a", 0, 0, 0], ["Ca", "3a", 0, 0, 0.1249], ["Ca", "3a", 0, 0, 0.4989], ["Sc", "3a", 0, 0, 0.6241], ["Ni", "3a", 0, 0, 0.3114], ["Ni", "3a", 0, 0, 0.8119], ["Ni", "9b", 0.1649, 0.8351, 0.8979], ["Ni", "9b", 0.1693, 0.8307, 0.3924]], "relaxed_in": "r²SCAN", "starting_structure": "a calculated one from the Alexandria database"}, "values": {"plasma_frequency_eV": 3.11, "rms_fermi_velocity_1e5_m_per_s": 2.4, "resistivity_times_mean_free_path_1e-16_ohm_m2": 13.5, "lowest_plasma_frequency_eV": 3.1, "highest_plasma_frequency_eV": 3.12, "resistivity_times_mean_free_path_along_best_axis_1e-16_ohm_m2": 13.2, "resistivity_times_mean_free_path_along_worst_axis_1e-16_ohm_m2": 13.6, "spin_polarisation_of_current_percent": 4}, "ground_state": {"method": "r²SCAN", "program": "dft", "energy_above_hull_meV_per_atom": 25, "magnetic_order": "ferromagnetic", "kind_of_order_is_decided_in_this_method": false}, "notes_on_the_results": {"notes": ["The plasma frequency is 3.12 eV in the ab plane and 3.10 along c, with a root mean square of 3.11.", "The resistivity times λ is 13.6 × 10⁻¹⁶ Ω m² in the ab plane and 13.2 along c, with a harmonic mean of 13.5.", "The mean plasma frequency is 2.25 eV for the majority spin and 2.16 eV for the minority spin, which add in squares. In these sums the two spins have 0.33 and 0.61 states per eV and atom, with root-mean-square velocities of 2.93 and 2.06 × 10⁵ m/s. With one relaxation time, the current's spin polarisation is 4%, in favour of the majority spin.", "The remaining notes are on the crystal's structure and ground state.", "The magnetic order is undecided, since the lowest states are too close to rank with confidence. DFT often gives a metal weak moments that the real one lacks, so this one's may not be real."]}, "run_times": {"this_property": ["r²SCAN single point with band energies, 5 runs (12 atoms, 500 k-points, spin-polarised): from 32 s (bands at 58 k-points) to 80 s (bands at 320 k-points) on 16 vCPUs (AMD EPYC), summing to 5.1 min.", "BoltzTraP2, band interpolation and Boltzmann transport, 3 runs (12 atoms, 18 bands): from 4 s (58 irreducible k-points) to 8 s (396 irreducible k-points) on 4 vCPUs (AMD EPYC), summing to 17 s.", "Together these used 83 vCPU-minutes."]}}